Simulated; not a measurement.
{"formula": "Sr3MgTa2O9", "space_group": "P-3m1", "property": "spin–orbit splittings at the band edges", "method": {"name": "r²SCAN with spin–orbit coupling", "program": "dft", "known_error": "In our tests on 11 semiconductors with no atom heavier than tellurium, r²SCAN's split-off energies were typically 5% under the measured ones (in Carrier and Wei, arXiv:cond-mat/0403409), while its gaps are usually too narrow, and its spin splittings have had only one test against measurement (Sakano et al., arXiv:1205.3005)."}, "notes": ["The bands, and so the gap, were made self-consistent with spin–orbit coupling, with no atom moved.", "The crystal has an inversion, which with time reversal keeps every level twofold, so no band's spins are split.", "The remaining notes are on the crystal's structure and ground state.", "In a wide-gap oxide of Ti, V, Nb, Ta, Mo or W, the gap in r²SCAN is typically 0 to 15% below the measured edge of absorption, by our tests."], "values": {"r²SCAN_gap_without_the_coupling_eV": 3.87, "r²SCAN_gap_with_the_coupling_eV": 3.79, "valence_top_at": "A", "conduction_bottom_at": "Γ", "valence_spin_splitting_meV": 0, "valence_spin_splitting_coefficient_α_eV_Å": 0, "conduction_split_off_energy_eV": 0.34, "conduction_spin_splitting_meV": 0, "conduction_spin_splitting_coefficient_α_eV_Å": 0}, "structure": {"cell": {"a": 5.656, "c": 6.954}, "sites": [["Sr", "1a", 0, 0, 0], ["Sr", "2d", "1/3", "2/3", 0.3373], ["Mg", "1b", 0, 0, 0.5], ["Ta", "2d", "1/3", "2/3", 0.8208], ["O", "3e", 0.5, 0, 0], ["O", "6i", 0.1692, 0.8308, 0.6721]], "relaxed_in": "r²SCAN", "starting_structure": "a calculated one from the Materials Project"}, "ground_state": {"method": "r²SCAN", "program": "dft", "energy_above_hull_meV_per_atom": 0, "magnetic_order": "none"}, "notes_on_the_results": {"notes": ["Without the coupling, the valence edge at A has three levels within 5.5 meV. With it, the second pair of levels there lies 4.1 meV lower than the first, and the third 21 meV lower. The closest fit to one threefold level has a split-off energy of 18 meV. That doesn't count as a value, since unrelated levels can fit so small an energy by chance.", "Without the coupling, the conduction edge at Γ has three levels within 160 meV. With it, the second pair of levels there lies 150 meV higher than the first, and the third 434 meV higher. That fits one threefold level which the crystal field has split, with a split-off energy of 337 meV, though the levels' orbitals weren't examined."]}, "run_times": {"this_property": ["r²SCAN+SOC single point with band energies (15 atoms, 4×4×4 k-mesh, with a search for the band edges): 97 s on 16 vCPUs (AMD EPYC)."]}}